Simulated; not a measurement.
{"formula": "Ni5GeB2", "space_group": "I4/mcm", "property": "plasma frequency and Fermi velocity", "method": {"name": "r²SCAN", "program": "The DFT code and BoltzTraP2 26.3.1", "known_error": "In our tests on 28 metals, its plasma frequencies missed the measured ones by 13% in the median and were mostly too high, most of all in the magnets Fe and FeSn, at 1.7 and 2.6 times the measured."}, "notes": ["BoltzTraP2 interpolated the bands from 851 irreducible k-points. The sums over the Fermi surface are at 300 K, without spin–orbit coupling. The plasma frequency is Drude's, unscreened. All electrons are taken to have one mean free path λ, which isn't calculated. Correlations that make electrons heavier are left out."], "structure": {"cell": {"a": 5.51, "c": 10.231}, "sites": [["Ni", "4c", 0, 0, 0], ["Ni", "16l", 0.1707, 0.6707, 0.1316], ["Ge", "4a", 0, 0, 0.25], ["B", "8h", 0.3778, 0.8778, 0]], "relaxed_in": "r²SCAN", "starting_structure": "a calculated one from the Alexandria database"}, "values": {"plasma_frequency_eV": 3.65, "rms_fermi_velocity_1e5_m_per_s": 3.18, "resistivity_times_mean_free_path_1e-16_ohm_m2": 12.8, "lowest_plasma_frequency_eV": 3.1, "highest_plasma_frequency_eV": 3.89, "resistivity_times_mean_free_path_along_best_axis_1e-16_ohm_m2": 11.2, "resistivity_times_mean_free_path_along_worst_axis_1e-16_ohm_m2": 17.7}, "ground_state": {"method": "r²SCAN", "program": "dft", "energy_above_hull_meV_per_atom": 50, "magnetic_order": "none"}, "notes_on_the_results": {"notes": ["The plasma frequency is 3.89 eV in the ab plane and 3.10 along c, with a root mean square of 3.65. On their own k-mesh, these sums have 0.49 states per eV and atom at the Fermi level.", "The resistivity times λ is 11.2 × 10⁻¹⁶ Ω m² in the ab plane and 17.7 along c, with a harmonic mean of 12.8."]}, "run_times": {"this_property": ["r²SCAN single point with band energies (16 atoms, 288 k-points, bands at 50 k-points): 38 s on 4 vCPUs (Intel Xeon).", "r²SCAN single point with band energies, 7 runs (16 atoms, 288 k-points): from 24 s (bands at 153 k-points) to 46 s (bands at 425 k-points) on 16 vCPUs (Intel Xeon), summing to 4.0 min.", "BoltzTraP2, band interpolation and Boltzmann transport, 4 runs (16 atoms): from 3 s (6 bands, 50 irreducible k-points) to 9 s (7 bands, 851 irreducible k-points) on 4 vCPUs (AMD EPYC), summing to 20 s.", "Together these used 69 vCPU-minutes."]}}